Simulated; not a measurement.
{"formula": "Ca2CoHfO6", "space_group": "P2_1/c", "property": "magnetic ground state among collinear orders", "method": {"name": "r²SCAN+U (U = 2.3 eV on Co)", "program": "dft", "known_error": "On oxides and halides with a U in our tests, it told rightly whether a magnet has a net moment or is an antiferromagnet in 158 of 184, missed measured ordered moments by 0.3 μB on average, and gave an order to 10 of 11 that really have none. Its competing phases and elements may have used one too. Put on one zero, their energies agreed within 0.13 meV per atom in nine of ten, but about one magnetic run in fifty ended in another state."}, "notes": ["The moments are spins alone, and a site's is that within a sphere whose radius is about 0.4 of its atom's shortest bond.", "The values with spin–orbit coupling rest on a further run, with no atom moved and the spins started along c. All the others leave it out.", "In our tests on oxides, the gap in r²SCAN with a U missed measured ones by 0.5 eV on average, and was about as often too wide as too narrow."], "caution": "Some of these results are doubtful; see the notes after them.", "structure": {"cell": {"a": 5.396, "b": 5.47, "c": 9.329, "beta": 124.77}, "sites": [["Ca", "4e", 0.2388, 0.0429, 0.7484], ["Co", "2a", 0, 0, 0], ["Hf", "2d", 0.5, 0, 0.5], ["O", "4e", 0.1539, 0.2195, 0.4585], ["O", "4e", 0.2375, 0.6994, 0.4587], ["O", "4e", 0.3182, 0.0202, 0.2385]], "relaxed_in": "r²SCAN+U (U = 2.3 eV on Co)", "starting_structure": "a guess, made by putting other elements into a known structure and scaling its cell"}, "values": {"magnetic_order": "antiferromagnetic", "kind_of_order_is_decided_in_this_method": true, "net_moment_μB_per_formula_unit": 0.0, "site_moments_μB": {"Co": [1.0, -1.0]}, "with_spin_orbit": {"sizes_of_spin_moments_μB": {"Co": 1.0}}, "without_it_on_the_same_k_points": {"sizes_of_spin_moments_μB": {"Co": 1.0}}, "list_of_orders": [{"order": "the ground state's order (spins opposed in 1/3 of the Co–Co pairs at 5.40 Å, half at 5.44 Å and all at 5.47 Å)", "energy_meV_per_magnetic_atom": -1.6}, {"order": "spins opposed in 2/3 of the Co–Co pairs at 5.40 Å, half at 5.44 Å and none at 5.47 Å", "energy_meV_per_magnetic_atom": -1.0}, {"order": "spins opposed in all of the Co–Co pairs at 5.40 Å, none at 5.44 Å and none at 5.47 Å", "energy_meV_per_magnetic_atom": -0.9}, {"order": "spins opposed in 2/3 of the Co–Co pairs at 5.40 Å, half at 5.44 Å and all at 5.47 Å", "energy_meV_per_magnetic_atom": -0.8}, {"order": "parallel spins", "energy_meV_per_magnetic_atom": 0}]}, "ground_state": {"method": "r²SCAN+U", "program": "dft", "energy_above_hull_meV_per_atom": 68}, "notes_on_the_results": {"notes": ["By their coarse meshes of k-points, the list's energies can be several meV off.", "Spins are opposed in 1/3 of the Co–Co pairs at 5.40 Å and in half at 5.44 Å. The spins form (010) layers 2.7 Å apart, two up and two down.", "This is the lowest state found from 14 collinear starts. The list's distances and energies, per Co, are from rougher runs with fewer k-points, on the structure relaxed from parallel spins. With the full k-points, and relaxed only where that promised a gain, this state lies 1.3 meV per Co below parallel spins. Relaxing this order promised next to no gain, so its structure is the one to which the parallel start relaxed. The list leaves out further states, from −0.3 up.", "The electrons with a U may settle in several states, and this is the lowest that a search found in this cell. A run that starts from free atoms' orbitals, with high parallel spins, ends instead in another insulating state with moments of 3.3 μB. That lies 109 meV per atom above the lowest state that a search of the orbitals finds, with both on a starting guess that a learned potential had relaxed and DFT hadn't."]}}